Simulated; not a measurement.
{"formula": "Rb2MgCdF6", "space_group": "Fm-3m", "property": "elastic stiffness", "method": {"name": "r²SCAN, from the stresses under strains of about 1% with the atoms relaxed, at 0 K", "program": "dft", "known_error": "In our tests of r²SCAN on semiconductors and insulators without moments, the bulk modulus was typically 6% from the measured one (167 crystals), and the shear modulus 4%, mostly too high (57)."}, "notes": ["The constants are the independent ones, in Voigt's notation.", "The first three moduli are a polycrystal's, as Hill's means of Reuss's and Voigt's bounds, and they give the sound speeds and the Debye temperature. The hydrostatic bulk modulus is a single crystal's, in the limit of zero pressure. The minimum conductivity is Cahill's estimate of what vibrations alone would carry in the same solid fully disordered, at high temperature, and isn't the crystal's.", "An elastically stable crystal can still have unstable vibrations.", "The remaining notes are on the crystal's structure and ground state.", "The gap of a halide in r²SCAN is typically 25 to 35% too narrow, by our tests."], "values": {"bulk_modulus_GPa": 71.1, "shear_modulus_GPa": 36.4, "young_modulus_GPa": 93.3, "poisson_ratio": 0.28, "elastically_stable": true, "elastic_constants_GPa": {"C11": 131, "C12": 41.2, "C44": 31.7}, "density_g_per_cm3": 4.65, "hydrostatic_bulk_modulus_GPa": 71.1, "bulk_modulus_bounds_GPa": [71.1, 71.1], "shear_modulus_bounds_GPa": [35.9, 36.9], "universal_anisotropy_index": 0.15, "bulk_over_shear_modulus": 1.95, "young_moduli_along_x_y_z_GPa": [111, 111, 111], "linear_compressibilities_along_x_y_z_per_TPa": [4.69, 4.69, 4.69], "longitudinal_sound_speed_km_per_s": 5.07, "transverse_sound_speed_km_per_s": 2.8, "mean_sound_speed_km_per_s": 3.12, "debye_temperature_K": 376, "minimum_lattice_thermal_conductivity_W_per_m_K": 0.97}, "structure": {"cell": {"a": 8.447}, "sites": [["Rb", "8c", 0.25, 0.25, 0.25], ["Mg", "4a", 0, 0, 0], ["Cd", "4b", 0.5, 0.5, 0.5], ["F", "24e", 0.2364, 0, 0]], "relaxed_in": "r²SCAN", "starting_structure": "a calculated one from the Alexandria database"}, "ground_state": {"method": "r²SCAN", "program": "dft", "energy_above_hull_meV_per_atom": 0, "magnetic_order": "none"}, "run_times": {"this_property": ["r²SCAN relaxation in a fixed cell for the elastic constants, 2 runs (10 atoms, 5×5×5 k-mesh, 3 steps): 16 to 18 s each on 4 vCPUs (Intel Xeon)."]}}